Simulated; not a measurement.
{"series": "recombinative desorption, as the site changes (reaction: CH₃* + H* → CH₄(g); crystal: Ge; face: (001)-2×1; cover of the other sites: none)", "what_changes": "the site", "about": "These values are gathered from the members' own records, and the series may have further members that aren't given here. A pair of members is compared in the methods that have both. The methods disagree on it if two put it in opposite orders, each by more than any stated margin, and it's otherwise too close to tell if one is within that margin. Signs are counted likewise. A percentage is null where the mean size is within the margin. Agreement between methods doesn't show that they're right.", "quantities": [{"quantity": "the barrier from the lowest earlier minimum on the surface to the saddle, in eV", "methods_and_checks": ["Plane-wave PAW DFT on slabs in the DFT code, with no zero-point terms. A learned potential proposed the structures, r²SCAN+rVV10 converged them, and any other method is a single point on those. This sort of step missed our check against measurements. Against 6 measured barriers to the desorption of H₂ from Si, Ge and diamond, and of HCl and HBr from Ge, with zero-point terms added and the lowest of our mechanisms for each, r²SCAN+rVV10 was off by 0.33 eV on average (15% of their mean size), and too high in 4. On the same structures the error was 0.34 eV (15%) in HSE06-D3(BJ), 0.43 eV (19%) in rev-vdW-DF2, 0.49 eV (21%) in RPBE. Of 8 differences over 0.3 eV between those cases, r²SCAN+rVV10 had the right sign in 8, and was off by 0.63 eV (39%) on average. Most of the references rest on desorption peaks with an assumed prefactor, and are uncertain by about 15%. The largest misses, on diamond, are each for one mechanism. RPBE has no dispersion term, so can put a state that dispersion binds, as it does a large adsorbed molecule, far too high. The methods' agreement is therefore also counted without it."], "members": [{"member": "at facing atoms of two dimer rows (Ge–CH₃ and Ge–H)", "r²SCAN+rVV10": 1.98, "HSE06-D3(BJ)": 2.07, "rev-vdW-DF2": 1.72, "RPBE": 1.91}, {"member": "at neighbouring atoms of two dimers in one row (Ge–CH₃ and Ge–H)", "r²SCAN+rVV10": 2.63, "HSE06-D3(BJ)": 2.76, "rev-vdW-DF2": 2.49, "RPBE": 2.57}, {"member": "at the two atoms of one dimer (Ge–CH₃ and Ge–H)", "note": "Only a later part of the step has a saddle."}], "agreement": {"margin": 0.03, "all methods but RPBE": {"on_each_member's_sign": {"agree": 2, "disagree": 0}, "on_each_pair's_order": {"agree": 1, "disagree": 0}}, "all methods": {"on_each_member's_sign": {"agree": 2, "disagree": 0}, "on_each_pair's_order": {"agree": 1, "disagree": 0}}, "HSE06-D3(BJ) against r²SCAN+rVV10": {"on_each_member's_sign": {"agree": 2, "disagree": 0}, "on_each_pair's_order": {"agree": 1, "disagree": 0}, "mean_difference": 0.11, "mean_absolute_difference_as_percent_of_the_mean_size": 4.8, "mean_absolute_difference_in_changes_between_members_as_percent_of_their_mean_size": 6.2}, "rev-vdW-DF2 against r²SCAN+rVV10": {"on_each_member's_sign": {"agree": 2, "disagree": 0}, "on_each_pair's_order": {"agree": 1, "disagree": 0}, "mean_difference": -0.2, "mean_absolute_difference_as_percent_of_the_mean_size": 8.7, "mean_absolute_difference_in_changes_between_members_as_percent_of_their_mean_size": 18.5}, "RPBE against r²SCAN+rVV10": {"on_each_member's_sign": {"agree": 2, "disagree": 0}, "on_each_pair's_order": {"agree": 1, "disagree": 0}, "mean_difference": -0.065, "mean_absolute_difference_as_percent_of_the_mean_size": 2.8, "mean_absolute_difference_in_changes_between_members_as_percent_of_their_mean_size": 1.5}}}, {"quantity": "the largest rise on the whole way from the reactants to the products, any desorption included, in eV", "methods_and_checks": ["Plane-wave PAW DFT on slabs in the DFT code, with no zero-point terms. A learned potential proposed the structures, r²SCAN+rVV10 converged them, and any other method is a single point on those. This sort of step missed our check against measurements. Against 6 measured barriers to the desorption of H₂ from Si, Ge and diamond, and of HCl and HBr from Ge, with zero-point terms added and the lowest of our mechanisms for each, r²SCAN+rVV10 was off by 0.33 eV on average (15% of their mean size), and too high in 4. On the same structures the error was 0.34 eV (15%) in HSE06-D3(BJ), 0.43 eV (19%) in rev-vdW-DF2, 0.49 eV (21%) in RPBE. Of 8 differences over 0.3 eV between those cases, r²SCAN+rVV10 had the right sign in 8, and was off by 0.63 eV (39%) on average. Most of the references rest on desorption peaks with an assumed prefactor, and are uncertain by about 15%. The largest misses, on diamond, are each for one mechanism. RPBE has no dispersion term, so can put a state that dispersion binds, as it does a large adsorbed molecule, far too high. The methods' agreement is therefore also counted without it."], "members": [{"member": "at facing atoms of two dimer rows (Ge–CH₃ and Ge–H)", "r²SCAN+rVV10": 1.98, "HSE06-D3(BJ)": 2.07, "rev-vdW-DF2": 1.72, "RPBE": 1.91}, {"member": "at neighbouring atoms of two dimers in one row (Ge–CH₃ and Ge–H)", "r²SCAN+rVV10": 2.63, "HSE06-D3(BJ)": 2.76, "rev-vdW-DF2": 2.49, "RPBE": 2.57}, {"member": "at the two atoms of one dimer (Ge–CH₃ and Ge–H)", "note": "Only a later part of the step has a saddle."}], "agreement": {"margin": 0.03, "all methods but RPBE": {"on_each_member's_sign": {"agree": 2, "disagree": 0}, "on_each_pair's_order": {"agree": 1, "disagree": 0}}, "all methods": {"on_each_member's_sign": {"agree": 2, "disagree": 0}, "on_each_pair's_order": {"agree": 1, "disagree": 0}}, "HSE06-D3(BJ) against r²SCAN+rVV10": {"on_each_member's_sign": {"agree": 2, "disagree": 0}, "on_each_pair's_order": {"agree": 1, "disagree": 0}, "mean_difference": 0.11, "mean_absolute_difference_as_percent_of_the_mean_size": 4.8, "mean_absolute_difference_in_changes_between_members_as_percent_of_their_mean_size": 6.2}, "rev-vdW-DF2 against r²SCAN+rVV10": {"on_each_member's_sign": {"agree": 2, "disagree": 0}, "on_each_pair's_order": {"agree": 1, "disagree": 0}, "mean_difference": -0.2, "mean_absolute_difference_as_percent_of_the_mean_size": 8.7, "mean_absolute_difference_in_changes_between_members_as_percent_of_their_mean_size": 18.5}, "RPBE against r²SCAN+rVV10": {"on_each_member's_sign": {"agree": 2, "disagree": 0}, "on_each_pair's_order": {"agree": 1, "disagree": 0}, "mean_difference": -0.065, "mean_absolute_difference_as_percent_of_the_mean_size": 2.8, "mean_absolute_difference_in_changes_between_members_as_percent_of_their_mean_size": 1.5}}}, {"quantity": "the reaction energy, in eV", "methods_and_checks": ["Plane-wave PAW DFT on slabs in the DFT code, with no zero-point terms. A learned potential proposed the structures, r²SCAN+rVV10 converged them, and any other method is a single point on those. This sort of step missed our check against measurements. Against 6 measured barriers to the desorption of H₂ from Si, Ge and diamond, and of HCl and HBr from Ge, with zero-point terms added and the lowest of our mechanisms for each, r²SCAN+rVV10 was off by 0.33 eV on average (15% of their mean size), and too high in 4. On the same structures the error was 0.34 eV (15%) in HSE06-D3(BJ), 0.43 eV (19%) in rev-vdW-DF2, 0.49 eV (21%) in RPBE. Of 8 differences over 0.3 eV between those cases, r²SCAN+rVV10 had the right sign in 8, and was off by 0.63 eV (39%) on average. Most of the references rest on desorption peaks with an assumed prefactor, and are uncertain by about 15%. The largest misses, on diamond, are each for one mechanism. RPBE has no dispersion term, so can put a state that dispersion binds, as it does a large adsorbed molecule, far too high. The methods' agreement is therefore also counted without it."], "members": [{"member": "at facing atoms of two dimer rows (Ge–CH₃ and Ge–H)", "r²SCAN+rVV10": 0.52, "HSE06-D3(BJ)": 0.44, "rev-vdW-DF2": 0.2, "RPBE": -0.13}, {"member": "at neighbouring atoms of two dimers in one row (Ge–CH₃ and Ge–H)", "r²SCAN+rVV10": 0.68, "HSE06-D3(BJ)": 0.61, "rev-vdW-DF2": 0.33, "RPBE": 0.0}, {"member": "at the two atoms of one dimer (Ge–CH₃ and Ge–H)", "note": "Its own record lists a doubt.", "r²SCAN+rVV10": 0.89, "HSE06-D3(BJ)": 0.85, "rev-vdW-DF2": 0.51, "RPBE": 0.2}], "agreement": {"margin": 0.03, "all methods but RPBE": {"on_each_member's_sign": {"agree": 3, "disagree": 0}, "on_each_pair's_order": {"agree": 3, "disagree": 0}}, "all methods": {"on_each_member's_sign": {"agree": 1, "disagree": 1, "too_close_to_tell": 1}, "on_each_pair's_order": {"agree": 3, "disagree": 0}}, "HSE06-D3(BJ) against r²SCAN+rVV10": {"on_each_member's_sign": {"agree": 3, "disagree": 0}, "on_each_pair's_order": {"agree": 3, "disagree": 0}, "mean_difference": -0.0633, "mean_absolute_difference_as_percent_of_the_mean_size": 9.1, "mean_absolute_difference_in_changes_between_members_as_percent_of_their_mean_size": 10.8}, "rev-vdW-DF2 against r²SCAN+rVV10": {"on_each_member's_sign": {"agree": 3, "disagree": 0}, "on_each_pair's_order": {"agree": 3, "disagree": 0}, "mean_difference": -0.35, "mean_absolute_difference_as_percent_of_the_mean_size": 50.2, "mean_absolute_difference_in_changes_between_members_as_percent_of_their_mean_size": 16.2}, "RPBE against r²SCAN+rVV10": {"on_each_member's_sign": {"agree": 1, "disagree": 1, "too_close_to_tell": 1}, "on_each_pair's_order": {"agree": 3, "disagree": 0}, "mean_difference": -0.673, "mean_absolute_difference_as_percent_of_the_mean_size": 96.7, "mean_absolute_difference_in_changes_between_members_as_percent_of_their_mean_size": 10.8}}}]}